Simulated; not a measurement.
{"material": "amorphous Sr₀.₇Al₀.₃O₀.₈₄N₀.₂₁ on 4H-SiC", "family": "amorphous insulators on GaN and silicon carbide", "design": {"channel": "4H-SiC", "host": "Sr", "guest": "Al", "share": 0.3, "nitrogen": 0.2}, "what": "one periodic stack of amorphous Sr₀.₇Al₀.₃O₀.₈₄N₀.₂₁ and 4H-SiC(0001), with two interfaces", "formula": "Al15Sr35C120H24N13O50Si120", "method": "Quenched from the melt with the learned potential PET-MAD, and partly relaxed in r²SCAN with the channel's inner planes held. The barriers use this stack's line-up, HSE06 edges for the channel, and dielectric-dependent PBE0 edges for the vibrating glass. The channel is two mirrored halves, whose backs are capped with hydrogen and face each other across a gap.", "check_against_measurements": {"summary": "Barriers for holes were compared with 18 photoemission values from three groups, mostly of simple oxides on GaN. A change of insulator within one group's values was 0.63 eV off, against 1.03 eV for predicting no change, but among the metal oxides alone it was hardly better than predicting no change. Barriers for electrons failed the same check (1.6 eV off, no better than no change), and oxynitrides, the interface's own dipole and the other properties are unchecked.", "properties": {"barrier for holes": {"bar": "missed, with an error in a change of 0.63 eV, where 0.5 was allowed and predicting no change gives 1.03", "least_change_taken_as_resolved": "0.65 eV"}}, "failed": {"barrier for electrons": "an error in a change of 1.63 eV, against a bar of 0.50 and 1.60 for predicting no change"}}, "known_limit": "Against 12 measured cases on GaN and SiC, ten of this method's conduction edges were within about 0.8 eV, as often high as low. MgO's was about 3 eV too low, and that of an oxide of Al and Ti 1.5 eV too high. So a change in the barrier for electrons between insulators was no better than predicting none.", "caveats": ["By our own rule, a cell is partly crystallised if its cations' strongest Bragg peak is over half a perfect crystal's. Glassy ones have 0.15 to 0.4 of it, and some lie between.", "The hybrid's gaps of these glasses can miss those of real films by about 2 eV either way. Silica's is 9.9 eV against a measured 8.9 (Afanas'ev and Stesmans, 2000), and MgO's barriers on GaN are 2.3 eV for holes and 0.1 for electrons, against a measured 1.2 and 2.8 (Supardan and colleagues, 2019)."], "quench_ps": 13.8, "partly_crystallised": false, "strongest_bragg_peak_of_the_cations": 0.171, "barriers_ev": {"electrons": -1.026, "holes": 0.997}, "r2scan_gap_at_one_k_point_ev": 0.808, "largest_force_left_ev_angstrom": 0.105, "structure_from_learned_potential": {"lattice_angstrom": [[9.228, 5.328, 0.0], [-9.228, 5.328, 0.0], [0.0, 0.0, 49.936]], "sites_fractional": [["Si", 0.0011, 0.5006, 0.5489], ["Si", 0.1774, 0.8359, 0.5506], ["Si", 0.0014, 0.9972, 0.54], ["Si", 0.1603, 0.3288, 0.5495], ["Si", 0.3346, 0.6672, 0.5501], ["Si", 0.325, 0.1615, 0.5512], ["Si", 0.4992, 0.4974, 0.5517], ["Si", 0.6655, 0.8395, 0.5512], ["Si", 0.5112, 0.0317, 0.5486], ["Si", 0.6473, 0.3035, 0.5494], ["Si", 0.8335, 0.6643, 0.553], ["Si", 0.8349, 0.177, 0.5477], ["C", 0.168, 0.6669, 0.5362], ["C", 0.3329, 0.0037, 0.5362], ["C", 0.1658, 0.1668, 0.5351], ["C", 0.333, 0.4977, 0.5374], ["C", 0.5013, 0.8434, 0.5385], ["C", 0.4937, 0.3298, 0.5376], ["C", 0.6669, 0.6693, 0.539], ["C", 0.8349, 0.0032, 0.5371], ["C", 0.6753, 0.1683, 0.5317], ["C", 0.8256, 0.4925, 0.5388], ["C", 0.0017, 0.8291, 0.5369], ["C", 0.0021, 0.3372, 0.5354], ["Si", 0.1674, 0.6667, 0.4988], ["Si", 0.3334, 0.0005, 0.4987], ["Si", 0.1681, 0.1679, 0.4975], ["Si", 0.3333, 0.4997, 0.4993], ["Si", 0.4999, 0.8355, 0.4996], ["Si", 0.499, 0.3328, 0.4993], ["Si", 0.6661, 0.6664, 0.4999], ["Si", 0.8323, 0.0004, 0.498], ["Si", 0.668, 0.1674, 0.4963], ["Si", 0.8305, 0.4976, 0.4998], ["Si", 0.0003, 0.8312, 0.4982], ["Si", 0.0004, 0.3349, 0.4982], ["C", 0.1667, 0.5, 0.4859], ["C", 0.3333, 0.8333, 0.4859], ["C", 0.1667, 1.0, 0.4859], ["C", 0.3333, 0.3333, 0.4859], ["C", 0.5, 0.6667, 0.4859], ["C", 0.5, 0.1667, 0.4859], ["C", 0.6667, 0.5, 0.4859], ["C", 0.8333, 0.8333, 0.4859], ["C", 0.6667, 1.0, 0.4859], ["C", 0.8333, 0.3333, 0.4859], ["C", 0.0, 0.6667, 0.4859], ["C", 0.0, 0.1667, 0.4859], ["Si", 0.1667, 0.5, 0.4479], ["Si", 0.3333, 0.8333, 0.4479], ["Si", 0.1667, 1.0, 0.4479], ["Si", 0.3333, 0.3333, 0.4479], ["Si", 0.5, 0.6667, 0.4479], ["Si", 0.5, 0.1667, 0.4479], ["Si", 0.6667, 0.5, 0.4479], ["Si", 0.8333, 0.8333, 0.4479], ["Si", 0.6667, 1.0, 0.4479], ["Si", 0.8333, 0.3333, 0.4479], ["Si", 0.0, 0.6667, 0.4479], ["Si", 0.0, 0.1667, 0.4479], ["C", 0.1667, 0.6667, 0.4353], ["C", 0.3333, 0.0, 0.4353], ["C", 0.1667, 0.1667, 0.4353], ["C", 0.3333, 0.5, 0.4353], ["C", 0.5, 0.8333, 0.4353], ["C", 0.5, 0.3333, 0.4353], ["C", 0.6667, 0.6667, 0.4353], ["C", 0.8333, 0.0, 0.4353], ["C", 0.6667, 0.1667, 0.4353], ["C", 0.8333, 0.5, 0.4353], ["C", 0.0, 0.8333, 0.4353], ["C", 0.0, 0.3333, 0.4353], ["Si", 0.1667, 0.6667, 0.3975], ["Si", 0.3333, 0.0, 0.3975], ["Si", 0.1667, 0.1667, 0.3975], ["Si", 0.3333, 0.5, 0.3975], ["Si", 0.5, 0.8333, 0.3975], ["Si", 0.5, 0.3333, 0.3975], ["Si", 0.6667, 0.6667, 0.3975], ["Si", 0.8333, 0.0, 0.3975], ["Si", 0.6667, 0.1667, 0.3975], ["Si", 0.8333, 0.5, 0.3975], ["Si", 0.0, 0.8333, 0.3975], ["Si", 0.0, 0.3333, 0.3975], ["C", 1.0, 0.5, 0.385], ["C", 0.1667, 0.8333, 0.385], ["C", 0.0, 0.0, 0.385], ["C", 0.1667, 0.3333, 0.385], ["C", 0.3333, 0.6667, 0.385], ["C", 0.3333, 0.1667, 0.385], ["C", 0.5, 0.5, 0.385], ["C", 0.6667, 0.8333, 0.385], ["C", 0.5, 1.0, 0.385], ["C", 0.6667, 0.3333, 0.385], ["C", 0.8333, 0.6667, 0.385], ["C", 0.8333, 0.1667, 0.385], ["Si", 1.0, 0.5, 0.3471], ["Si", 0.1667, 0.8333, 0.3471], ["Si", 0.0, 0.0, 0.3471], ["Si", 0.1667, 0.3333, 0.3471], ["Si", 0.3333, 0.6667, 0.3471], ["Si", 0.3333, 0.1667, 0.3471], ["Si", 0.5, 0.5, 0.3471], ["Si", 0.6667, 0.8333, 0.3471], ["Si", 0.5, 1.0, 0.3471], ["Si", 0.6667, 0.3333, 0.3471], ["Si", 0.8333, 0.6667, 0.3471], ["Si", 0.8333, 0.1667, 0.3471], ["C", 0.1667, 0.6667, 0.3345], ["C", 0.3333, 0.0, 0.3345], ["C", 0.1667, 0.1667, 0.3345], ["C", 0.3333, 0.5, 0.3345], ["C", 0.5, 0.8333, 0.3345], ["C", 0.5, 0.3333, 0.3345], ["C", 0.6667, 0.6667, 0.3345], ["C", 0.8333, 0.0, 0.3345], ["C", 0.6667, 0.1667, 0.3345], ["C", 0.8333, 0.5, 0.3345], ["C", 0.0, 0.8333, 0.3345], ["C", 0.0, 0.3333, 0.3345], ["H", 0.1667, 0.6667, 0.313], ["H", 0.3333, 0.0, 0.313], ["H", 0.1667, 0.1667, 0.313], ["H", 0.3333, 0.5, 0.313], ["H", 0.5, 0.8333, 0.313], ["H", 0.5, 0.3333, 0.313], ["H", 0.6667, 0.6667, 0.313], ["H", 0.8333, 0.0, 0.313], ["H", 0.6667, 0.1667, 0.313], ["H", 0.8333, 0.5, 0.313], ["H", 0.0, 0.8333, 0.313], ["H", 0.0, 0.3333, 0.313], ["Si", 0.9995, 0.5049, 0.0099], ["Si", 0.1649, 0.8386, 0.0017], ["Si", 0.9974, 0.001, 0.0003], ["Si", 0.1707, 0.3389, 0.9968], ["Si", 0.329, 0.6679, 0.9989], ["Si", 0.3316, 0.1711, 0.9985], ["Si", 0.4998, 0.5063, 0.0005], ["Si", 0.6642, 0.8436, 0.9981], ["Si", 0.4955, 0.0006, 0.9991], ["Si", 0.6605, 0.3326, 0.9986], ["Si", 0.8333, 0.6701, 0.9968], ["Si", 0.8343, 0.175, 0.9987], ["C", 0.1666, 0.6727, 0.0141], ["C", 0.3321, 0.0054, 0.0125], ["C", 0.1654, 0.1701, 0.0116], ["C", 0.3329, 0.5027, 0.0126], ["C", 0.4958, 0.8354, 0.0124], ["C", 0.499, 0.3372, 0.0122], ["C", 0.6678, 0.6729, 0.0111], ["C", 0.8334, 0.0074, 0.012], ["C", 0.6649, 0.1695, 0.0117], ["C", 0.8281, 0.5, 0.0117], ["C", 0.9964, 0.8339, 0.0132], ["C", 0.0033, 0.3381, 0.0125], ["Si", 0.1682, 0.6687, 0.0517], ["Si", 0.3334, 0.0017, 0.0502], ["Si", 0.1671, 0.1676, 0.0496], ["Si", 0.3337, 0.5003, 0.05], ["Si", 0.4997, 0.8335, 0.0498], ["Si", 0.4994, 0.3334, 0.0501], ["Si", 0.6672, 0.6687, 0.0494], ["Si", 0.8327, 0.001, 0.0498], ["Si", 0.6659, 0.1665, 0.0498], ["Si", 0.8309, 0.4999, 0.0508], ["Si", 0.9988, 0.8336, 0.0504], ["Si", 0.001, 0.3327, 0.0509], ["C", 0.1667, 0.5, 0.0629], ["C", 0.3333, 0.8333, 0.0629], ["C", 0.1667, 1.0, 0.0629], ["C", 0.3333, 0.3333, 0.0629], ["C", 0.5, 0.6667, 0.0629], ["C", 0.5, 0.1667, 0.0629], ["C", 0.6667, 0.5, 0.0629], ["C", 0.8333, 0.8333, 0.0629], ["C", 0.6667, 1.0, 0.0629], ["C", 0.8333, 0.3333, 0.0629], ["C", 0.0, 0.6667, 0.0629], ["C", 0.0, 0.1667, 0.0629], ["Si", 0.1667, 0.5, 0.1008], ["Si", 0.3333, 0.8333, 0.1008], ["Si", 0.1667, 1.0, 0.1008], ["Si", 0.3333, 0.3333, 0.1008], ["Si", 0.5, 0.6667, 0.1008], ["Si", 0.5, 0.1667, 0.1008], ["Si", 0.6667, 0.5, 0.1008], ["Si", 0.8333, 0.8333, 0.1008], ["Si", 0.6667, 1.0, 0.1008], ["Si", 0.8333, 0.3333, 0.1008], ["Si", 0.0, 0.6667, 0.1008], ["Si", 0.0, 0.1667, 0.1008], ["C", 0.1667, 0.6667, 0.1135], ["C", 0.3333, 0.0, 0.1135], ["C", 0.1667, 0.1667, 0.1135], ["C", 0.3333, 0.5, 0.1135], ["C", 0.5, 0.8333, 0.1135], ["C", 0.5, 0.3333, 0.1135], ["C", 0.6667, 0.6667, 0.1135], ["C", 0.8333, 0.0, 0.1135], ["C", 0.6667, 0.1667, 0.1135], ["C", 0.8333, 0.5, 0.1135], ["C", 0.0, 0.8333, 0.1135], ["C", 0.0, 0.3333, 0.1135], ["Si", 0.1667, 0.6667, 0.1513], ["Si", 0.3333, 0.0, 0.1513], ["Si", 0.1667, 0.1667, 0.1513], ["Si", 0.3333, 0.5, 0.1513], ["Si", 0.5, 0.8333, 0.1513], ["Si", 0.5, 0.3333, 0.1513], ["Si", 0.6667, 0.6667, 0.1513], ["Si", 0.8333, 0.0, 0.1513], ["Si", 0.6667, 0.1667, 0.1513], ["Si", 0.8333, 0.5, 0.1513], ["Si", 0.0, 0.8333, 0.1513], ["Si", 0.0, 0.3333, 0.1513], ["C", 1.0, 0.5, 0.1638], ["C", 0.1667, 0.8333, 0.1638], ["C", 0.0, 0.0, 0.1638], ["C", 0.1667, 0.3333, 0.1638], ["C", 0.3333, 0.6667, 0.1638], ["C", 0.3333, 0.1667, 0.1638], ["C", 0.5, 0.5, 0.1638], ["C", 0.6667, 0.8333, 0.1638], ["C", 0.5, 1.0, 0.1638], ["C", 0.6667, 0.3333, 0.1638], ["C", 0.8333, 0.6667, 0.1638], ["C", 0.8333, 0.1667, 0.1638], ["Si", 1.0, 0.5, 0.2017], ["Si", 0.1667, 0.8333, 0.2017], ["Si", 0.0, 0.0, 0.2017], ["Si", 0.1667, 0.3333, 0.2017], ["Si", 0.3333, 0.6667, 0.2017], ["Si", 0.3333, 0.1667, 0.2017], ["Si", 0.5, 0.5, 0.2017], ["Si", 0.6667, 0.8333, 0.2017], ["Si", 0.5, 1.0, 0.2017], ["Si", 0.6667, 0.3333, 0.2017], ["Si", 0.8333, 0.6667, 0.2017], ["Si", 0.8333, 0.1667, 0.2017], ["C", 0.1667, 0.6667, 0.2143], ["C", 0.3333, 0.0, 0.2143], ["C", 0.1667, 0.1667, 0.2143], ["C", 0.3333, 0.5, 0.2143], ["C", 0.5, 0.8333, 0.2143], ["C", 0.5, 0.3333, 0.2143], ["C", 0.6667, 0.6667, 0.2143], ["C", 0.8333, 0.0, 0.2143], ["C", 0.6667, 0.1667, 0.2143], ["C", 0.8333, 0.5, 0.2143], ["C", 0.0, 0.8333, 0.2143], ["C", 0.0, 0.3333, 0.2143], ["H", 0.1667, 0.6667, 0.2357], ["H", 0.3333, 0.0, 0.2357], ["H", 0.1667, 0.1667, 0.2357], ["H", 0.3333, 0.5, 0.2357], ["H", 0.5, 0.8333, 0.2357], ["H", 0.5, 0.3333, 0.2357], ["H", 0.6667, 0.6667, 0.2357], ["H", 0.8333, 0.0, 0.2357], ["H", 0.6667, 0.1667, 0.2357], ["H", 0.8333, 0.5, 0.2357], ["H", 0.0, 0.8333, 0.2357], ["H", 0.0, 0.3333, 0.2357], ["O", 0.8272, 0.1883, 0.5799], ["N", 0.1092, 0.0124, 0.748], ["O", 0.3342, 0.6825, 0.643], ["O", 0.1318, 0.2966, 0.581], ["O", 0.0208, 0.7014, 0.8097], ["N", 0.9755, 0.775, 0.8651], ["Sr", 0.924, 0.0679, 0.5988], ["Sr", 0.019, 0.4603, 0.9484], ["N", 0.7423, 0.6728, 0.667], ["Sr", 0.3868, 0.8648, 0.679], ["O", 0.585, 0.1083, 0.7013], ["N", 0.4942, 0.367, 0.9135], ["Al", 0.4927, 0.3419, 0.9495], ["O", 0.8733, 0.18, 0.708], ["N", 0.1739, 0.3491, 0.9631], ["N", 0.0564, 0.3861, 0.6448], ["O", 0.7098, 0.3431, 0.7922], ["Al", 0.4709, 0.5115, 0.894], ["O", 0.4311, 0.7091, 0.8017], ["Sr", 0.2568, 0.4875, 0.8217], ["Sr", 0.284, 0.2971, 0.7523], ["O", 0.7762, 0.8715, 0.8399], ["O", 0.5013, 0.4879, 0.5846], ["Al", 0.3344, 0.5161, 0.9519], ["Sr", 0.6727, 0.2286, 0.7493], ["Sr", 0.8473, 0.9034, 0.7414], ["O", 0.0576, 0.8942, 0.9214], ["Sr", 0.584, 0.5666, 0.8333], ["O", 0.6797, 0.8667, 0.5836], ["N", 0.6544, 0.6576, 0.8836], ["Al", 0.7862, 0.8556, 0.6734], ["O", 0.9991, 0.984, 0.9677], ["O", 0.8683, 0.9753, 0.8933], ["Sr", 0.4641, 0.7333, 0.7534], ["O", 0.3065, 0.5183, 0.7324], ["Sr", 0.8534, 0.3529, 0.6156], ["N", 0.1893, 0.8329, 0.5841], ["O", 0.6599, 0.8803, 0.6931], ["O", 0.3663, 0.0273, 0.6424], ["Sr", 0.1627, 0.9717, 0.6173], ["Sr", 0.3173, 0.8343, 0.9363], ["Al", 0.63, 0.493, 0.6592], ["O", 0.4909, 0.4996, 0.966], ["Sr", 0.8512, 0.3754, 0.6888], ["O", 0.7687, 0.7729, 0.7825], ["Sr", 0.1475, 0.5024, 0.884], ["O", 0.3533, 0.4534, 0.8648], ["Al", 0.1034, 0.8155, 0.8945], ["O", 0.8521, 0.4746, 0.7331], ["N", 0.847, 0.6689, 0.9632], ["O", 0.9688, 0.2743, 0.9075], ["O", 0.2162, 0.6927, 0.8469], ["O", 0.3762, 0.5651, 0.9174], ["Al", 0.0097, 0.8323, 0.9539], ["Sr", 0.4647, 0.2219, 0.8034], ["O", 0.6701, 0.9867, 0.7465], ["Sr", 0.2891, 0.8268, 0.8031], ["Sr", 0.0058, 0.7484, 0.6765], ["O", 0.9375, 0.4765, 0.855], ["Al", 0.2694, 0.9807, 0.7434], ["O", 0.2216, 0.2197, 0.6982], ["Sr", 0.1152, 0.5847, 0.7328], ["O", 0.5882, 0.3542, 0.8498], ["N", 0.5558, 0.1625, 0.5756], ["O", 0.6766, 0.1049, 0.8856], ["O", 0.0461, 0.6643, 0.6317], ["Al", 0.6955, 0.0379, 0.7112], ["Sr", 0.0993, 0.1479, 0.9318], ["Sr", 0.6814, 0.6962, 0.6126], ["O", 0.0088, 0.5109, 0.5818], ["Sr", 0.3133, 0.4911, 0.6847], ["O", 0.8559, 0.9576, 0.6431], ["N", 0.3018, 0.652, 0.966], ["O", 0.6814, 0.3662, 0.6522], ["Sr", 0.4578, 0.8855, 0.8644], ["O", 0.4489, 0.4166, 0.6503], ["Al", 0.8419, 0.1203, 0.8914], ["O", 0.2967, 0.9381, 0.8901], ["O", 0.2426, 0.9667, 0.7057], ["Sr", 0.8344, 0.5777, 0.775], ["O", 0.3438, 0.6623, 0.5822], ["O", 0.4878, 0.0038, 0.967], ["Sr", 0.429, 0.1855, 0.6802], ["O", 0.9549, 0.9369, 0.6945], ["Sr", 0.2845, 0.469, 0.6121], ["Sr", 0.7701, 0.5032, 0.8876], ["Sr", 0.7388, 0.2668, 0.8362], ["O", 0.2786, 0.8255, 0.7538], ["O", 0.6634, 0.864, 0.9665], ["Sr", 0.0077, 0.1756, 0.6709], ["O", 0.2818, 0.1468, 0.583], ["Sr", 0.3889, 0.1962, 0.8763], ["O", 0.4161, 0.1467, 0.7556], ["O", 0.8498, 0.2091, 0.9669], ["Sr", 0.6631, 0.1475, 0.938], ["O", 0.5101, 0.0231, 0.8241], ["N", 0.1357, 0.6211, 0.6862], ["Sr", 0.9705, 0.8937, 0.8128], ["O", 0.344, 0.1898, 0.9656], ["N", 0.861, 0.6777, 0.5868], ["O", 0.3616, 0.3737, 0.7989], ["O", 0.6442, 0.3347, 0.9653], ["Al", 0.0267, 0.6728, 0.5961], ["Sr", 0.6895, 0.7282, 0.9348], ["Al", 0.0322, 0.6594, 0.8441], ["O", 0.085, 0.6514, 0.9102], ["Al", 0.8196, 0.821, 0.8715], ["O", 0.1597, 0.8345, 0.9692], ["Sr", 0.6607, 0.9174, 0.8034], ["Al", 0.126, 0.0414, 0.7112], ["Sr", 0.4896, 0.2765, 0.6103], ["Sr", 0.4298, 0.8768, 0.6067], ["Al", 0.1402, 0.5846, 0.6502]]}, "structure_after_r2scan": {"lattice_angstrom": [[9.228, 5.328, 0.0], [-9.228, 5.328, 0.0], [0.0, 0.0, 49.936]], "sites_fractional": [["Si", 0.9997, 0.4943, 0.548], ["Si", 0.1756, 0.83, 0.5508], ["Si", 0.0007, 0.9944, 0.5404], ["Si", 0.1579, 0.3235, 0.5486], ["Si", 0.3331, 0.6615, 0.5503], ["Si", 0.3234, 0.1568, 0.5505], ["Si", 0.4997, 0.4946, 0.5513], ["Si", 0.6667, 0.8351, 0.5516], ["Si", 0.511, 0.0261, 0.5489], ["Si", 0.6491, 0.302, 0.5489], ["Si", 0.8347, 0.6595, 0.5529], ["Si", 0.8334, 0.1712, 0.5474], ["C", 0.1676, 0.6627, 0.5362], ["C", 0.3322, 0.9985, 0.5365], ["C", 0.1654, 0.1629, 0.5347], ["C", 0.3324, 0.4936, 0.5375], ["C", 0.5011, 0.8386, 0.5392], ["C", 0.4936, 0.3266, 0.5377], ["C", 0.6676, 0.6657, 0.5392], ["C", 0.8338, 0.9989, 0.5369], ["C", 0.6737, 0.1639, 0.5318], ["C", 0.8258, 0.4892, 0.5383], ["C", 0.0017, 0.8265, 0.5375], ["C", 0.0001, 0.3318, 0.5349], ["Si", 0.1676, 0.6663, 0.4988], ["Si", 0.3333, 0.9994, 0.4988], ["Si", 0.1678, 0.167, 0.4973], ["Si", 0.333, 0.4989, 0.4993], ["Si", 0.4998, 0.8348, 0.4998], ["Si", 0.499, 0.3323, 0.4992], ["Si", 0.6664, 0.6659, 0.5], ["Si", 0.8325, 1.0, 0.4978], ["Si", 0.6681, 0.1669, 0.4963], ["Si", 0.8301, 0.4968, 0.4996], ["Si", 0.0004, 0.8312, 0.4982], ["Si", 0.0, 0.3339, 0.4979], ["C", 0.1667, 0.5, 0.4859], ["C", 0.3333, 0.8333, 0.4859], ["C", 0.1667, 1.0, 0.4859], ["C", 0.3333, 0.3333, 0.4859], ["C", 0.5, 0.6667, 0.4859], ["C", 0.5, 0.1667, 0.4859], ["C", 0.6667, 0.5, 0.4859], ["C", 0.8333, 0.8333, 0.4859], ["C", 0.6667, 1.0, 0.4859], ["C", 0.8333, 0.3333, 0.4859], ["C", 0.0, 0.6667, 0.4859], ["C", 0.0, 0.1667, 0.4859], ["Si", 0.1667, 0.5, 0.4479], ["Si", 0.3333, 0.8333, 0.4479], ["Si", 0.1667, 1.0, 0.4479], ["Si", 0.3333, 0.3333, 0.4479], ["Si", 0.5, 0.6667, 0.4479], ["Si", 0.5, 0.1667, 0.4479], ["Si", 0.6667, 0.5, 0.4479], ["Si", 0.8333, 0.8333, 0.4479], ["Si", 0.6667, 1.0, 0.4479], ["Si", 0.8333, 0.3333, 0.4479], ["Si", 0.0, 0.6667, 0.4479], ["Si", 0.0, 0.1667, 0.4479], ["C", 0.1667, 0.6667, 0.4353], ["C", 0.3333, 0.0, 0.4353], ["C", 0.1667, 0.1667, 0.4353], ["C", 0.3333, 0.5, 0.4353], ["C", 0.5, 0.8333, 0.4353], ["C", 0.5, 0.3333, 0.4353], ["C", 0.6667, 0.6667, 0.4353], ["C", 0.8333, 0.0, 0.4353], ["C", 0.6667, 0.1667, 0.4353], ["C", 0.8333, 0.5, 0.4353], ["C", 0.0, 0.8333, 0.4353], ["C", 0.0, 0.3333, 0.4353], ["Si", 0.1667, 0.6667, 0.3975], ["Si", 0.3333, 0.0, 0.3975], ["Si", 0.1667, 0.1667, 0.3975], ["Si", 0.3333, 0.5, 0.3975], ["Si", 0.5, 0.8333, 0.3975], ["Si", 0.5, 0.3333, 0.3975], ["Si", 0.6667, 0.6667, 0.3975], ["Si", 0.8333, 0.0, 0.3975], ["Si", 0.6667, 0.1667, 0.3975], ["Si", 0.8333, 0.5, 0.3975], ["Si", 0.0, 0.8333, 0.3975], ["Si", 0.0, 0.3333, 0.3975], ["C", 1.0, 0.5, 0.385], ["C", 0.1667, 0.8333, 0.385], ["C", 0.0, 0.0, 0.385], ["C", 0.1667, 0.3333, 0.385], ["C", 0.3333, 0.6667, 0.385], ["C", 0.3333, 0.1667, 0.385], ["C", 0.5, 0.5, 0.385], ["C", 0.6667, 0.8333, 0.385], ["C", 0.5, 1.0, 0.385], ["C", 0.6667, 0.3333, 0.385], ["C", 0.8333, 0.6667, 0.385], ["C", 0.8333, 0.1667, 0.385], ["Si", 1.0, 0.5, 0.3471], ["Si", 0.1667, 0.8333, 0.3471], ["Si", 0.0, 0.0, 0.3471], ["Si", 0.1667, 0.3333, 0.3471], ["Si", 0.3333, 0.6667, 0.3471], ["Si", 0.3333, 0.1667, 0.3471], ["Si", 0.5, 0.5, 0.3471], ["Si", 0.6667, 0.8333, 0.3471], ["Si", 0.5, 1.0, 0.3471], ["Si", 0.6667, 0.3333, 0.3471], ["Si", 0.8333, 0.6667, 0.3471], ["Si", 0.8333, 0.1667, 0.3471], ["C", 0.1667, 0.6667, 0.3345], ["C", 0.3333, 0.0, 0.3345], ["C", 0.1667, 0.1667, 0.3345], ["C", 0.3333, 0.5, 0.3345], ["C", 0.5, 0.8333, 0.3345], ["C", 0.5, 0.3333, 0.3345], ["C", 0.6667, 0.6667, 0.3345], ["C", 0.8333, 0.0, 0.3345], ["C", 0.6667, 0.1667, 0.3345], ["C", 0.8333, 0.5, 0.3345], ["C", 0.0, 0.8333, 0.3345], ["C", 0.0, 0.3333, 0.3345], ["H", 0.1667, 0.6667, 0.313], ["H", 0.3333, 0.0, 0.313], ["H", 0.1667, 0.1667, 0.313], ["H", 0.3333, 0.5, 0.313], ["H", 0.5, 0.8333, 0.313], ["H", 0.5, 0.3333, 0.313], ["H", 0.6667, 0.6667, 0.313], ["H", 0.8333, 0.0, 0.313], ["H", 0.6667, 0.1667, 0.313], ["H", 0.8333, 0.5, 0.313], ["H", 0.0, 0.8333, 0.313], ["H", 0.0, 0.3333, 0.313], ["Si", 0.9988, 0.5025, 0.0111], ["Si", 0.1648, 0.8358, 0.0019], ["Si", 0.9986, 0.9996, 0.9999], ["Si", 0.1704, 0.338, 0.997], ["Si", 0.332, 0.668, 0.9985], ["Si", 0.3315, 0.1686, 0.999], ["Si", 0.5003, 0.5037, 0.0004], ["Si", 0.6653, 0.841, 0.9974], ["Si", 0.4969, 0.9998, 0.9992], ["Si", 0.6616, 0.3305, 0.9991], ["Si", 0.8338, 0.6682, 0.9967], ["Si", 0.8355, 0.1747, 0.999], ["C", 0.1673, 0.6702, 0.0138], ["C", 0.3325, 0.0031, 0.0125], ["C", 0.1654, 0.1689, 0.0114], ["C", 0.3342, 0.5021, 0.0123], ["C", 0.4979, 0.8348, 0.0121], ["C", 0.4993, 0.3354, 0.0122], ["C", 0.668, 0.671, 0.0107], ["C", 0.8341, 0.0055, 0.0114], ["C", 0.6654, 0.1677, 0.0119], ["C", 0.8286, 0.499, 0.0118], ["C", 0.9969, 0.8328, 0.0131], ["C", 0.0037, 0.3369, 0.013], ["Si", 0.1686, 0.6684, 0.0518], ["Si", 0.3333, 0.0013, 0.0502], ["Si", 0.167, 0.1673, 0.0496], ["Si", 0.3341, 0.5003, 0.0499], ["Si", 0.5001, 0.8331, 0.0497], ["Si", 0.4992, 0.333, 0.0501], ["Si", 0.6672, 0.6685, 0.0493], ["Si", 0.8327, 0.0005, 0.0495], ["Si", 0.6657, 0.1659, 0.0498], ["Si", 0.8307, 0.4996, 0.0511], ["Si", 0.9986, 0.8335, 0.0503], ["Si", 0.0012, 0.3323, 0.0512], ["C", 0.1667, 0.5, 0.0629], ["C", 0.3333, 0.8333, 0.0629], ["C", 0.1667, 1.0, 0.0629], ["C", 0.3333, 0.3333, 0.0629], ["C", 0.5, 0.6667, 0.0629], ["C", 0.5, 0.1667, 0.0629], ["C", 0.6667, 0.5, 0.0629], ["C", 0.8333, 0.8333, 0.0629], ["C", 0.6667, 1.0, 0.0629], ["C", 0.8333, 0.3333, 0.0629], ["C", 0.0, 0.6667, 0.0629], ["C", 0.0, 0.1667, 0.0629], ["Si", 0.1667, 0.5, 0.1008], ["Si", 0.3333, 0.8333, 0.1008], ["Si", 0.1667, 1.0, 0.1008], ["Si", 0.3333, 0.3333, 0.1008], ["Si", 0.5, 0.6667, 0.1008], ["Si", 0.5, 0.1667, 0.1008], ["Si", 0.6667, 0.5, 0.1008], ["Si", 0.8333, 0.8333, 0.1008], ["Si", 0.6667, 1.0, 0.1008], ["Si", 0.8333, 0.3333, 0.1008], ["Si", 0.0, 0.6667, 0.1008], ["Si", 0.0, 0.1667, 0.1008], ["C", 0.1667, 0.6667, 0.1135], ["C", 0.3333, 0.0, 0.1135], ["C", 0.1667, 0.1667, 0.1135], ["C", 0.3333, 0.5, 0.1135], ["C", 0.5, 0.8333, 0.1135], ["C", 0.5, 0.3333, 0.1135], ["C", 0.6667, 0.6667, 0.1135], ["C", 0.8333, 0.0, 0.1135], ["C", 0.6667, 0.1667, 0.1135], ["C", 0.8333, 0.5, 0.1135], ["C", 0.0, 0.8333, 0.1135], ["C", 0.0, 0.3333, 0.1135], ["Si", 0.1667, 0.6667, 0.1513], ["Si", 0.3333, 0.0, 0.1513], ["Si", 0.1667, 0.1667, 0.1513], ["Si", 0.3333, 0.5, 0.1513], ["Si", 0.5, 0.8333, 0.1513], ["Si", 0.5, 0.3333, 0.1513], ["Si", 0.6667, 0.6667, 0.1513], ["Si", 0.8333, 0.0, 0.1513], ["Si", 0.6667, 0.1667, 0.1513], ["Si", 0.8333, 0.5, 0.1513], ["Si", 0.0, 0.8333, 0.1513], ["Si", 0.0, 0.3333, 0.1513], ["C", 1.0, 0.5, 0.1638], ["C", 0.1667, 0.8333, 0.1638], ["C", 0.0, 0.0, 0.1638], ["C", 0.1667, 0.3333, 0.1638], ["C", 0.3333, 0.6667, 0.1638], ["C", 0.3333, 0.1667, 0.1638], ["C", 0.5, 0.5, 0.1638], ["C", 0.6667, 0.8333, 0.1638], ["C", 0.5, 1.0, 0.1638], ["C", 0.6667, 0.3333, 0.1638], ["C", 0.8333, 0.6667, 0.1638], ["C", 0.8333, 0.1667, 0.1638], ["Si", 1.0, 0.5, 0.2017], ["Si", 0.1667, 0.8333, 0.2017], ["Si", 0.0, 0.0, 0.2017], ["Si", 0.1667, 0.3333, 0.2017], ["Si", 0.3333, 0.6667, 0.2017], ["Si", 0.3333, 0.1667, 0.2017], ["Si", 0.5, 0.5, 0.2017], ["Si", 0.6667, 0.8333, 0.2017], ["Si", 0.5, 1.0, 0.2017], ["Si", 0.6667, 0.3333, 0.2017], ["Si", 0.8333, 0.6667, 0.2017], ["Si", 0.8333, 0.1667, 0.2017], ["C", 0.1667, 0.6667, 0.2143], ["C", 0.3333, 0.0, 0.2143], ["C", 0.1667, 0.1667, 0.2143], ["C", 0.3333, 0.5, 0.2143], ["C", 0.5, 0.8333, 0.2143], ["C", 0.5, 0.3333, 0.2143], ["C", 0.6667, 0.6667, 0.2143], ["C", 0.8333, 0.0, 0.2143], ["C", 0.6667, 0.1667, 0.2143], ["C", 0.8333, 0.5, 0.2143], ["C", 0.0, 0.8333, 0.2143], ["C", 0.0, 0.3333, 0.2143], ["H", 0.1667, 0.6667, 0.2357], ["H", 0.3333, 0.0, 0.2357], ["H", 0.1667, 0.1667, 0.2357], ["H", 0.3333, 0.5, 0.2357], ["H", 0.5, 0.8333, 0.2357], ["H", 0.5, 0.3333, 0.2357], ["H", 0.6667, 0.6667, 0.2357], ["H", 0.8333, 0.0, 0.2357], ["H", 0.6667, 0.1667, 0.2357], ["H", 0.8333, 0.5, 0.2357], ["H", 0.0, 0.8333, 0.2357], ["H", 0.0, 0.3333, 0.2357], ["O", 0.8221, 0.1788, 0.5795], ["N", 0.0931, 0.9488, 0.7503], ["O", 0.3212, 0.6343, 0.6452], ["O", 0.1266, 0.2855, 0.5799], ["O", 0.0133, 0.6453, 0.811], ["N", 0.9642, 0.7293, 0.8654], ["Sr", 0.926, 0.0758, 0.6017], ["Sr", 0.0254, 0.487, 0.953], ["N", 0.7516, 0.6311, 0.6656], ["Sr", 0.3713, 0.8058, 0.6827], ["O", 0.5699, 0.0457, 0.702], ["N", 0.4892, 0.3422, 0.9142], ["Al", 0.495, 0.3343, 0.9504], ["O", 0.8617, 0.137, 0.7087], ["N", 0.1736, 0.3509, 0.9631], ["N", 0.0453, 0.3311, 0.6426], ["O", 0.7005, 0.2663, 0.7949], ["Al", 0.4619, 0.4788, 0.8938], ["O", 0.4201, 0.6404, 0.8049], ["Sr", 0.2278, 0.4211, 0.8248], ["Sr", 0.2701, 0.2362, 0.755], ["O", 0.8004, 0.8635, 0.839], ["O", 0.5033, 0.485, 0.5844], ["Al", 0.3363, 0.514, 0.9517], ["Sr", 0.6582, 0.162, 0.7508], ["Sr", 0.8263, 0.8202, 0.7408], ["O", 0.0752, 0.8854, 0.9211], ["Sr", 0.5551, 0.5065, 0.8316], ["O", 0.6858, 0.8601, 0.5841], ["N", 0.6369, 0.6154, 0.8787], ["Al", 0.7911, 0.8113, 0.6734], ["O", 0.0043, 0.9818, 0.9673], ["O", 0.8411, 0.9061, 0.8957], ["Sr", 0.4551, 0.6721, 0.7566], ["O", 0.2979, 0.4646, 0.7338], ["Sr", 0.8483, 0.3396, 0.6151], ["N", 0.1844, 0.8206, 0.5847], ["O", 0.6618, 0.8315, 0.6925], ["O", 0.3094, 0.9513, 0.6469], ["Sr", 0.1483, 0.9627, 0.6155], ["Sr", 0.3185, 0.8396, 0.9365], ["Al", 0.6267, 0.4517, 0.6597], ["O", 0.4902, 0.493, 0.9658], ["Sr", 0.8372, 0.3326, 0.6905], ["O", 0.7457, 0.6991, 0.7836], ["Sr", 0.1348, 0.4609, 0.8873], ["O", 0.3311, 0.396, 0.8668], ["Al", 0.0965, 0.7861, 0.8944], ["O", 0.8371, 0.4132, 0.7367], ["N", 0.8478, 0.6655, 0.9629], ["O", 0.973, 0.2177, 0.9039], ["O", 0.2034, 0.6369, 0.8488], ["O", 0.3794, 0.5484, 0.9168], ["Al", 0.011, 0.8287, 0.9535], ["Sr", 0.4534, 0.156, 0.8062], ["O", 0.6632, 0.9221, 0.7462], ["Sr", 0.2802, 0.7632, 0.8053], ["Sr", 0.0276, 0.7276, 0.672], ["O", 0.9223, 0.4275, 0.8571], ["Al", 0.2579, 0.9211, 0.7457], ["O", 0.2147, 0.1669, 0.701], ["Sr", 0.1012, 0.5304, 0.734], ["O", 0.5693, 0.2985, 0.8501], ["N", 0.5555, 0.1588, 0.5756], ["O", 0.6688, 0.0534, 0.8881], ["O", 0.0376, 0.6092, 0.6306], ["Al", 0.6897, 0.9842, 0.7113], ["Sr", 0.1263, 0.1529, 0.9335], ["Sr", 0.6889, 0.6891, 0.613], ["O", 0.0053, 0.4957, 0.5807], ["Sr", 0.3061, 0.4372, 0.686], ["O", 0.8664, 0.9202, 0.6437], ["N", 0.3084, 0.6545, 0.9653], ["O", 0.6671, 0.3165, 0.6532], ["Sr", 0.4455, 0.8323, 0.8674], ["O", 0.443, 0.3745, 0.653], ["Al", 0.8309, 0.059, 0.8932], ["O", 0.2877, 0.9047, 0.8874], ["O", 0.235, 0.9131, 0.7085], ["Sr", 0.8189, 0.505, 0.7792], ["O", 0.3383, 0.6509, 0.5824], ["O", 0.4909, 0.0041, 0.9669], ["Sr", 0.4172, 0.1322, 0.6803], ["O", 0.9522, 0.889, 0.6954], ["Sr", 0.2837, 0.4505, 0.6104], ["Sr", 0.7542, 0.4658, 0.8874], ["Sr", 0.7244, 0.2064, 0.8411], ["O", 0.272, 0.7674, 0.7556], ["O", 0.6651, 0.8554, 0.9654], ["Sr", 0.0028, 0.1328, 0.6733], ["O", 0.2801, 0.1409, 0.5827], ["Sr", 0.3659, 0.1625, 0.8778], ["O", 0.4028, 0.0871, 0.7584], ["O", 0.8544, 0.2145, 0.9674], ["Sr", 0.6718, 0.1411, 0.9381], ["O", 0.5001, 0.9595, 0.8253], ["N", 0.1108, 0.5609, 0.6868], ["Sr", 0.9667, 0.842, 0.8099], ["O", 0.3429, 0.1846, 0.966], ["N", 0.8639, 0.6663, 0.587], ["O", 0.3291, 0.2972, 0.8022], ["O", 0.6471, 0.3312, 0.9657], ["Al", 0.0255, 0.6532, 0.5963], ["Sr", 0.6872, 0.7152, 0.9333], ["Al", 0.0214, 0.6095, 0.8459], ["O", 0.0787, 0.6256, 0.911], ["Al", 0.8113, 0.7785, 0.8695], ["O", 0.1568, 0.8249, 0.9694], ["Sr", 0.651, 0.8653, 0.8048], ["Al", 0.1177, 0.9871, 0.7136], ["Sr", 0.491, 0.2776, 0.6076], ["Sr", 0.4026, 0.8472, 0.6099], ["Al", 0.1257, 0.5271, 0.6509]]}, "definitions": "The barrier for holes is the channel's valence edge less the insulator's, and that for electrons is the insulator's conduction edge less the channel's. By our own rule, the glass's valence edge passes over one filled level for every 20 anions, which in oxides usually puts it 0.2 to 0.7 eV under the highest, and with nitrogen can put it further. Its conduction edge passes over up to as many empty levels that are spread over fewer than ten atoms.", "run_times": ["r²SCAN and HSE06 on the channel's crystal (8 atoms): 8 s on 16 vCPUs (Intel Xeon).", "melt, quench and vibrations of the glass with PET-MAD, 6 runs (110 atoms): 1,817 to 2,753 s each on 4 vCPUs (AMD EPYC).", "r²SCAN relaxation of the glass in the DFT code, 6 runs (110 atoms): 222 to 830 s each on 16 vCPUs (AMD EPYC, Intel Xeon).", "levels of the glass in the DFT code, once with HSE06 and twice with dielectric-dependent PBE0, 6 runs (110 atoms): 253 to 592 s each on 16 vCPUs (AMD EPYC, Intel Xeon).", "melt and quench of the insulator on the channel with PET-MAD, 10 runs (281 atoms): 626 to 1,170 s each on 16 vCPUs (AMD EPYC, Intel Xeon).", "r²SCAN relaxation of the stack in the DFT code, 10 runs (377 atoms): 323 to 743 s each on 16 vCPUs (AMD EPYC, Intel Xeon)."]}